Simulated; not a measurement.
{"formula": "Cs2UI2Br4", "space_group": "I4/mmm", "property": "orbital make-up of the electronic states", "method": {"name": "r²SCAN+U (U = 1 eV on uranium), with Löwdin's projections of the states", "program": "dft", "known_error": "We haven't tested it with a U on an f shell, and without a U another choice of orbitals often changes a share by 10 to 60% of itself, and typically moves a centre by 0.1 eV, or by 0.3 for an early metal's d and 0.7 for a metal's p."}, "notes": ["The DFT code projects the states on free atoms' orbitals, made orthogonal by Löwdin's method, and our own script averages over energy, so counts and shares are approximate.", "A shell's centre is the mean energy of the middle 80% of its filled states, over all its element's atoms, and its marks are the means around their 10% and 90% points. Its count includes its share of the bonds, so a formally empty shell has one too.", "Energies are from the valence-band top, and states are counted down to −12 eV, or −17 for Cs 5p, U 6d, I 5p and Br 4p. A shell may have gaps between its marks, so its centre is a mean and needn't be a level. Weight in a distant band can pull a mark far out, and the centre too.", "The U lowers the filled states of the shell that it acts on and raises the empty ones, so these figures depend on its size.", "In reality the 5f states of U are much changed by spin–orbit coupling and by correlation, which are left out, so their figures are only a rough guide.", "The shares of the highest filled and the lowest empty state are means over any states that are degenerate with them. Those within 0.3 eV can differ, since a flatter band nearby can outweigh that state.", "The rest of the states lies in shells that aren't named, such as most elements' outer s, or in no orbital, as between the atoms. Most metals' empty p shells aren't projected on, so their neighbours' counts and shares take in part of that weight.", "The empty d shell of Cs isn't projected on, so the other atoms' shares take in part of that weight.", "The d shell of U is wide enough to take in part of the neighbours' states, so its weight in the filled states can be too high.", "These states are calculated without spin–orbit coupling, which would split Br 4p, Cs 5p and I 5p.", "The remaining notes are on the crystal's structure and ground state.", "The ground state's moments on uranium are the spins alone, without the orbital moments that spin–orbit coupling brings. The real moments on uranium, and their order, may be quite different, or they may vanish.", "In our tests on UO₂, CeO₂ and CeF₃, the gap in r²SCAN+U was about 1 to 3 eV too narrow (against the measured gaps in Chen and Kaltsoyannis, J. Phys. Chem. C 126, 11426, 2022; Lukens et al., Chemical Science, 2023; and Itoh et al., Journal of Luminescence, 2009).", "With spin–orbit coupling a gap in r²SCAN+U is usually too narrow, so it needn't be nearer the real one than the gap without.", "r²SCAN+U can choose the wrong magnetic order, or give one to a crystal that really has none."], "caution": "The crystal's structure or ground state is in some doubt; see the notes after the results.", "structure": {"cell": {"a": 8.087, "c": 11.801}, "sites": [["Cs", "4d", 0, 0.5, 0.25], ["U", "2a", 0, 0, 0], ["I", "4e", 0, 0, 0.259], ["Br", "8h", 0.2421, 0.2421, 0]], "relaxed_in": "r²SCAN+U (U = 1 eV on uranium)", "starting_structure": "a calculated one from the Alexandria database"}, "values": {"filled_shells": {"Cs 5p": {"electrons_per_atom": 6.0, "centre_eV": -7.41, "lower_mark_eV": -7.5, "upper_mark_eV": -7.4}, "U 6d": {"electrons_per_atom": 2.3, "centre_eV": null, "lower_mark_eV": null, "upper_mark_eV": -1.6}, "U 5f": {"electrons_per_atom": 2.8, "centre_eV": -0.66, "lower_mark_eV": -1.7, "upper_mark_eV": 0.0}, "I 5p": {"electrons_per_atom": 5.4, "centre_eV": -1.06, "lower_mark_eV": -2.2, "upper_mark_eV": -0.4}, "Br 4p": {"electrons_per_atom": 5.4, "centre_eV": -1.88, "lower_mark_eV": -2.8, "upper_mark_eV": -0.9}}, "shares_within_0.3_eV_of_the_valence_band_top_percent": {"U 5f": 66, "I 5p": 24, "Br 4p": 9, "the rest": 1}, "shares_within_0.3_eV_of_the_conduction_band_bottom_percent": {"U 5f": 93, "Br 4p": 6, "the rest": 1}, "shares_of_the_highest_filled_state_percent": {"U 5f": 59, "I 5p": 31, "Br 4p": 9, "the rest": 1}, "shares_of_the_lowest_empty_state_percent": {"U 5f": 94, "Br 4p": 6, "the rest": 1}, "other_spins_edge_below_the_valence_band_top_eV": 0.31, "other_spins_edge_above_the_conduction_band_bottom_eV": 1.0, "top_and_bottom_have_opposite_spins": false}, "ground_state": {"method": "r²SCAN+U", "program": "dft", "energy_above_hull_meV_per_atom": 1, "magnetic_order": "ferromagnetic", "kind_of_order_is_decided_in_this_method": false}, "notes_on_the_results": {"notes": ["Part of U 6d lies far down, among the s bands, which pull its lower mark down to −13.4 eV, and can pull its centre too, which comes out at −3.67 eV, so neither is given as a value.", "The highest energy at which Cs 5p holds most of the states is −7.32 eV, and the next band begins 3.95 eV above that.", "The remaining notes are on the crystal's structure and ground state.", "The magnetic order is undecided, since the lowest states are too close to rank with confidence. The spins lie 8.1 Å or more apart and hardly couple, so they would be paramagnetic at all but the lowest temperatures.", "The electrons with a U may settle in several states, and this is the lowest that a search found in this cell."]}, "run_times": {"this_property": ["r²SCAN+U single point with density of states (9 atoms, 5×5×5 k-mesh, 10×10×10 k-mesh for the density of states, spin-polarised): 53 s on 16 vCPUs (Intel Xeon)."]}}